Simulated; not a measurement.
{"formula": "BiZn2VO6", "space_group": "P-1", "property": "point defect", "of": {"defect": "Zn on Bi's site"}, "method": {"name": "r²SCAN supercell at one k-point, searched from several starting structures in PBEsol, relaxed in VASP, given its energies by single points in our DFT code, corrected for its size, and set against HSE06's band edges", "program": "VASP 6.6.1 for the supercells' structures, with our DFT code for their energies, our DFT code for the band edges and the permittivity, and pydefect 0.10.1 for the correction", "known_error": "This sort of defect wasn't checked systematically, but donors' levels deeper than 0.1 eV were 0.4 eV from measured ones on average, and anion vacancies' 0.6 eV, and localised holes were up to 0.8 eV too deep; formation energies were 0.5 eV off for Schottky and Frenkel pairs, nearly all in halides, and a like calculation of neutral oxygen vacancies was 0.8 eV off. All those tests but the oxygen vacancies' had VASP's energies for the supercells, and not our DFT code's. The cells weren't relaxed again in our DFT code, which would usually change the energies only slightly. A capture's relaxation and emission peak are more sensitive to that."}, "notes": ["Charges from +1 to −1 were calculated, in a supercell of 80 atoms whose images lie 10.5 Å apart. There, at one mean-value k-point, away from Γ, VASP relaxed ten defect structures with PBEsol, and then, with r²SCAN, the best at each charge that the defect held. A relaxation stops, often at its first step in the second functional, once it is predicted to gain under 4 meV more in the first or 8 meV in the second, and that gain is counted. One that runs out of steps may have up to 50 meV left. The size correction (after Kumagai and Oba) uses a static permittivity of 12.7 to 18.4 by axis.", "This Zn has no valence electron left to give once the defect's charge is −1, so at +1 the further holes are on the host's atoms. Only the nearest neighbours are listed, so longer bonds may be left out. In such a compound of Bi and V, HSE06's gap may be too wide as well as too narrow, and the levels' depths err with it. The edges' error also passes into the formation energies of charged states, and of those with a shallow or localised carrier."], "caution": "Some of these results are doubtful; see the notes after them.", "values": {"host_band_gap_eV": 4.05, "stable_charges": [1, 0, -1], "transition_levels": [{"charges": "+1/0", "above_valence_band_eV": null, "below_conduction_band_eV": null}, {"charges": "0/-1", "above_valence_band_eV": 1.19, "below_conduction_band_eV": 2.86, "kind": "hole localised at the defect"}], "formation_energy_with_fermi_level_at_valence_band_top_eV": {"+1": null, "0": 2.17, "-1": 3.36}, "formation_energy_with_fermi_level_in_mid_gap_eV": 1.34, "growth_for_these_energies": {"favours_the_defect": "most", "chemical_potentials_from_elements_at_0_K_eV": {"Zn": -2.17, "Bi": -1.97}, "in_equilibrium_with": ["O₂ gas at 1000 K and 1 bar", "solid ZnO from the Materials Project", "solid BiVO₄ from the Materials Project", "solid Zn₃V₂O₈ from the Materials Project"]}, "opposite_growth": {"chemical_potentials_from_elements_at_0_K_eV": {"Zn": -1.05, "Bi": 0.0}, "in_equilibrium_with": ["elemental Bi", "solid ZnO from the Materials Project", "solid BiVO₄ from the Materials Project", "solid Bi₆V₃O₁₆ from the Materials Project"], "adds_to_formation_energy_eV": 0.85}, "unpaired_electrons": {"+1": null, "0": 1, "-1": 0}, "capture_of_a_carrier": {"charge_before": 0, "captures": "electron", "zero_phonon_line_eV": 2.86, "relaxation_energy_eV": 0.68, "mean_phonon_energy_meV": 51, "huang_rhys_factor": null, "classical_barrier_to_nonradiative_capture_eV": 1.73, "emission_peak_if_radiative_eV": 2.18, "emission_width_at_300_K_eV": 0.51}}, "structure": {"cell": {"a": 5.725, "b": 6.863, "c": 6.897, "alpha": 80.32, "beta": 79.11, "gamma": 80.56}, "sites": [["Bi", "2i", 0.2157, 0.2963, 0.2147], ["Zn", "2i", 0.2762, 0.9082, 0.5885], ["Zn", "2i", 0.2792, 0.3876, 0.6719], ["V", "2i", 0.2284, 0.8052, 0.1148], ["O", "2i", 0.009, 0.3131, 0.8941], ["O", "2i", 0.135, 0.6605, 0.6209], ["O", "2i", 0.1393, 0.9848, 0.279], ["O", "2i", 0.3373, 0.9058, 0.8823], ["O", "2i", 0.3581, 0.1904, 0.494], ["O", "2i", 0.4448, 0.6222, 0.1944]], "relaxed_in": "r²SCAN", "starting_structure": "a calculated one from the Materials Project"}, "ground_state": {"method": "r²SCAN", "program": "our DFT code", "energy_above_hull_meV_per_atom": 3, "magnetic_order": "none"}, "notes_on_the_results": {"notes": ["Aligned by the mean electrostatic potential, HSE06's valence-band top lies 0.59 eV below r²SCAN's, and its conduction-band bottom 0.47 eV above r²SCAN's, whose gap is 2.99 eV with the supercell's settings. These values leave out spin–orbit coupling, which narrows the ground state's gap by 0.03 eV. Unless it is said below, a deep level stays put while those edges move, so its depth changes by that edge's shift.", "The formation energies and levels are from single points in our DFT code with r²SCAN, at the same k-point, on the structures that VASP relaxed: the perfect cell's and the defect's at charges of +1, 0 and −1, and also as the trapped hole distorts it. The elements' energies are our DFT code's too, as the chemical potentials are. The structures, the spins, the orbitals that decide which states count and the relaxation that follows a capture are VASP's. So are r²SCAN's own gap and band edges above, and the energy by which the perfect crystal traps a carrier, which therefore compares only roughly with the energies here.", "The level (+1/0) isn't settled, since if the localised hole comes out too deep, it comes out too near the valence band. At the level (0/−1) the hole is localised on a single O (one with 3 Zn neighbours). Its energy is taken from the orbital that it empties, in the distorted cell with that orbital filled, since r²SCAN would spread it out, and moves with the valence-band top from r²SCAN to HSE06.", "At a charge of −1, it has 3 O at 1.87 to 2.01 Å, where Bi had 3 O at 2.11 to 2.21 Å, and lies 0.6 Å off the site. At a charge of +1, it has 5 O at 2.03 to 2.19 Å, where Bi had 3 O at 2.11 to 2.21 Å, and lies 0.6 Å off the site, and one O atom has moved 1.0 Å off its site, and two O have formed a bond of 1.56 Å. At a charge of 0 the defect has the localised hole. 76% of its orbital is on one O. The O's 3 bonds to Zn, of 1.87 to 1.94 Å, lengthen by between 0.07 and 0.16 Å.", "These energies put the crystal 3 meV per atom above its competing phases of other formulas, which is within the functional's error, so it is taken as level with them, which narrows the chemical potentials' range or fixes them.", "At a charge of 0 the defect can capture an electron from the conduction-band bottom, which frees 2.86 eV. The atoms then move, by 4.9 amu^½ Å in mass-weighted distance, and give 0.68 eV to phonons, so the emission peaks at 2.18 eV. Of that relaxation, 0.28 eV is the correction for the cell's size, mostly for the ions' polarisation beyond it. The motion and its forces are only those within the cell. By the forces that set off that motion, the phonons' mean energy is 51 meV, and so the Huang–Rhys factor is 13. That makes the band 0.44 eV wide at half its height in the cold, and 0.51 eV at 300 K. The two states' parabolas cross 1.7 eV up, which is the classical barrier to capture without light. Any error in HSE06's gap passes into these energies. Stiff modes rule the phonons' mean energy, and far softer ones the atoms' motion, so that Huang–Rhys factor can't be trusted. The electron is taken from its band's edge, though by this method it first traps itself in this crystal, by 0.60 eV, which would lower the zero-phonon line by as much. In our tests in GaN, this method's emission peaks were 0.15 to 0.9 eV too low.", "By this method a hole also traps itself in the perfect crystal, by 0.45 eV, so no more than the rest of its depth binds it to the defect.", "O₂ is taken as no richer than at 1000 K and 1 bar, and all else is at 0 K. With the Fermi level less than 0.69 eV below the conduction-band bottom its energy is below zero, so it would form until it had pushed the Fermi level back.", "With two or more holes, this defect may have a lower structure than the search found, since two O atoms can then bond, and not every pair was tried. So the values that this is likeliest to change aren't given, and the others are for the structures that were found.", "The remaining notes are on the crystal's structure and ground state.", "Without spin–orbit coupling, a wide gap in r²SCAN of an oxide of Bi is typically within about 10% of the measured edge of absorption."]}, "run_times": {"this_property": ["Our DFT code, r²SCAN single point (20 atoms, 36 k-points): 10 s on 4 vCPUs (Intel Xeon Platinum 8488C).", "Our DFT code, HSE06 single point with band energies (20 atoms, 30 k-points, bands at 5 k-points): 3.4 min on 16 vCPUs (Intel Xeon).", "Our DFT code, r²SCAN single point with band energies (20 atoms, 80 k-points, bands at 4 k-points): 7 s on 16 vCPUs (Intel Xeon).", "Our DFT code, r²SCAN DFPT Γ-point phonons, permittivity and Born charges with their ground state (20 atoms, 36 k-points, further k-points of its own for the field's response): 37 s on 16 vCPUs (AMD EPYC).", "pydefect, finite-size charge corrections, 18 runs: 2 to 5 s each on 4 vCPUs, summing to 56 s.", "Our DFT code, r²SCAN single point, 5 runs (80 atoms, 1 k-point): from 22 s to 74 s (spin-polarised) on 4 vCPUs (Intel Xeon), summing to 3.4 min.", "Our DFT code, r²SCAN single point with band energies (20 atoms, 80 k-points, bands at 14 k-points): 21 s on 4 vCPUs (AMD EPYC).", "Its runs, timed or not, include those on the perfect crystal, and any on an element, but not those behind its hull of competing phases."]}}